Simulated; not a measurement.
{"formula": "CsTiI2Cl", "space_group": "Cmcm", "property": "refractive index and optical absorption", "method": {"name": "r²SCAN+U+rVV10 by independent particles, moved to HSE06's gap, without excitons, local fields, phonons or spin–orbit coupling", "program": "dft", "known_error": "We have no test on magnets, and in our tests on 54 other crystals with direct gaps over 1.2 eV, it missed the refractive index measured below the gap by 3% on average."}, "notes": ["In a magnet one shift for all transitions is crude, and those within an ion's own shell, which colour many such crystals, are missing. If p, d or f levels of I form a band edge, spin–orbit coupling mixes them, which can brighten a weak or forbidden transition, though not one that parity forbids, and can shrink the spread between polarisations.", "The onsets share the error of HSE06's gap. In our tests on 44 magnetic insulators of 3d metals, HSE06 missed the measured gap, mostly an edge of absorption, by 0.7 eV on average, and was usually too wide.", "The remaining notes are on the crystal's structure and ground state.", "In our tests on five chlorides and bromides, the gap in r²SCAN with a U was up to 1.5 eV too narrow.", "r²SCAN+U+rVV10 can choose the wrong magnetic order, or give one to a crystal that really has none."], "caution": "Some of these results are doubtful; see the notes after them.", "values": {"refractive_index_at_long_wavelengths": 1.92, "electronic_permittivity": 3.7, "refractive_index_at_589_nm": 1.98, "refractive_index_at_589_nm_by_polarisation": {"along a": 1.98, "along b": 1.94, "along c": 2.01}, "birefringence_at_long_wavelengths": 0.057, "birefringence_at_589_nm": 0.072, "abbe_number": null, "onset_of_direct_absorption_at_1_per_μm_eV": 3.6, "onset_above_band_gap_eV": 0.93, "onset_of_direct_absorption_at_10_per_μm_eV": 4.15, "direct_absorption_at_589_nm_per_μm": 0, "efficiency_of_an_ideal_solar_cell_0.5_μm_thick_by_direct_absorption_percent": 1.8}, "structure": {"cell": {"a": 8.216, "b": 13.357, "c": 6.596}, "sites": [["Cs", "4c", 0, 0.3442, 0.25], ["Ti", "4a", 0, 0, 0], ["I", "8g", 0.2485, 0.1, 0.25], ["Cl", "4c", 0, 0.8576, 0.25]], "relaxed_in": "r²SCAN+U+rVV10 (U = 1.4 eV on Ti)", "starting_structure": "a calculated one from the Open Quantum Materials Database"}, "ground_state": {"method": "r²SCAN+U+rVV10", "program": "dft", "energy_above_hull_meV_per_atom": 0, "magnetic_order": "antiferromagnetic"}, "notes_on_the_results": {"notes": ["Every transition is moved up by 0.56 eV, which makes the least direct gap 2.73 eV, as in HSE06. The band gap in HSE06 is 2.66 eV, and without phonons nothing is absorbed between the two.", "The transition across r²SCAN+U+rVV10's least direct gap is forbidden or nearly so: its Kane energy 2|p|²/m is under 0.01 eV. The first transition at that point whose mean Kane energy is 1 eV or more lies 1.34 eV higher.", "Direct absorption that is under 1 per μm, but can still matter in a thick piece, begins at the least direct gap of 2.73 eV.", "Some polarisation reaches 1 per μm at 2.84 eV, but from 2.90 to 3.55 eV none does, and only at 3.63 eV do they all. By axis, it is first reached at 3.63 eV along a, 2.85 eV along b and 3.61 eV along c. In between, the strongest absorption falls back to 0.00 per μm, at 3.38 eV.", "Up to 10 eV, the mean ε₂, smoothed by 0.1 eV, has peaks of 1.0 at 4.4 eV, 4.8 at 6.7 eV and 5.6 at 7.8 eV.", "The mean index rises by 0.0457 from 656 to 486 nm, for an Abbe number of 21.4, which doesn't count, since the crystal absorbs at or near those wavelengths.", "Sunlight (AM1.5G) offers 4.4 mA/cm² above the band gap of 2.66 eV, of which a film 500 nm thick on a mirror, with no reflection at its front, absorbs 0.8 by direct transitions. With only the radiative loss of a perfect absorber with that gap, a film's efficiency would be 1.8%.", "A weaker band lies below the main absorption, and the onset at 1 per μm may be either's."]}, "run_times": {"this_property": ["HSE06 single point with band energies (20 atoms, 12 k-points, bands at 7 k-points, spin-polarised): 75 s on 32 vCPUs (Intel Xeon).", "r²SCAN+U+rVV10 single point with independent-particle optics (20 atoms, 60 k-points, 30-point k-mesh for the optics, 267 bands, k·p interpolation between the k-points, spin-polarised): 3.2 min on 16 vCPUs (Intel Xeon).", "r²SCAN+U+rVV10 single point with independent-particle optics (20 atoms, 60 k-points, 1 k-point for the optics, 61 empty bands, spin-polarised): 3.1 min on 16 vCPUs (Intel Xeon).", "Together these used 2.4 vCPU-hours."]}}